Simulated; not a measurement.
{"formula": "MoNiIr2", "space_group": "I4/mmm", "property": "relaxed structure and formation energy", "method": {"name": "r²SCAN", "program": "dft", "known_error": "On magnetic metals in our tests, it missed measured formation enthalpies by 0.08 eV per atom and volumes by 2% on average. Its competing phases and elements may have used any of our builds. Put on one zero, their energies agreed within 0.13 meV per atom in nine of ten, but about one magnetic run in fifty ended in another state."}, "notes": ["A learned potential took the relaxation's first steps, and DFT finished it. No distortion of lower symmetry was looked for, except any that an order of spins or orbitals brings, so the crystal may be unstable against one.", "The values with spin–orbit coupling rest on a further run, with no atom moved and the spins started along c. All the others leave it out.", "The hull is built from a list of measured and predicted phases of these elements, in the same method. Most of those were relaxed by a learned potential and then loosely by DFT, which in a few left the potential's cell as it was.", "In our tests the cohesive energies of 22 transition metals missed by 0.4 eV per atom on average, and a compound carries its elements' errors in proportion.", "The states at the Fermi level are averaged over about 0.1 eV.", "The formation energy is relative to bcc Mo, ferromagnetic fcc Ni and fcc Ir.", "Our list of phases has no other structure of this formula, so none was compared."], "caution": "Some of these results are doubtful; see the notes after them.", "values": {"formation_energy_eV_per_atom": -0.221, "energy_above_hull_meV_per_atom": 50, "cohesive_energy_eV_per_atom": 6.35, "band_gap_eV": 0.0, "states_at_fermi_level_per_eV_per_atom": 0.88, "unenhanced_sommerfeld_coefficient_mJ_per_K2_per_mol_of_atoms": 2.06, "density_g_per_cm3": 16.4, "volume_Å3_per_atom": 13.64, "magnetic_order": "ferromagnetic", "kind_of_order_is_decided_in_this_method": false, "net_moment_μB_per_formula_unit": 0.24, "formation_energy_with_spin_orbit_eV_per_atom": -0.225, "band_gap_with_spin_orbit_eV": 0.0, "dimensions_of_bonding": 3, "is_polar": false, "nearest_neighbours_Å": {"Mo–Ir": 2.67, "Ni–Ir": 2.67}, "neighbours": {"Mo": "8 Ir at 2.67 Å and 4 Ni at 2.71 Å [cuboctahedron]", "Ni": "8 Ir at 2.67 Å and 4 Mo at 2.71 Å [cuboctahedron]", "Ir": "4 Mo at 2.67 Å, 4 Ni at 2.67 Å and 4 Ir at 2.71 Å [cuboctahedron]"}, "shortest_distances_of_other_pairs_Å": {"Mo–Mo": 3.84, "Ni–Ni": 3.84}, "lowest_mixture_of_other_formulas": [{"formula": "MoIr2", "space_group": "Pnma", "share_of_atoms": 0.75, "formation_energy_eV_per_atom": -0.361, "structure_is_from": "Alexandria"}, {"formula": "Ni", "share_of_atoms": 0.25}], "energy_above_that_mixture_meV_per_atom": 50}, "structure": {"cell": {"a": 3.839, "c": 7.406}, "sites": [["Mo", "2a", 0, 0, 0], ["Ni", "2b", 0, 0, 0.5], ["Ir", "4d", 0, 0.5, 0.25]], "relaxed_in": "r²SCAN", "before_relaxation": {"source": "a calculated one from the Alexandria database", "space_group": "I4/mmm", "cell": {"a": 3.862, "c": 7.504}, "sites": [["Mo", "2a", 0, 0, 0], ["Ni", "2b", 0, 0, 0.5], ["Ir", "4d", 0, 0.5, 0.25]]}}, "notes_on_the_results": {"notes": ["The magnetic order is undecided, since the lowest states are too close to rank with confidence. DFT often gives a metal weak moments that the real one lacks, so this one's may not be real.", "Its states at the Fermi level have no value with spin–orbit coupling, since the ground state and the further runs with it and without it don't all have the same net moment, which may or may not be the coupling's doing.", "The moments vanish in a run with spin–orbit coupling, so the magnetic order that is given may exist only without it."]}, "run_times": {"relaxation_and_ground_state": ["The learned potential PET-OMat, first guess at the structure, which DFT may not use (4 atoms): 10 s on 4 vCPUs (Intel Xeon).", "r²SCAN single point, 6 runs: from 6 s (4 atoms, 600 k-points, light settings) to 41 s (8 atoms, 300 k-points, spin-polarised, light settings) on 4 vCPUs (Intel Xeon), summing to 2.1 min.", "r²SCAN relaxation (4 atoms, 800 k-points, spin-polarised, 5 steps): 25 s on 4 vCPUs (Intel Xeon).", "r²SCAN relaxation, 2 runs (4 atoms, 3,888 k-points): 11 s (5 steps) and 17 s (spin-polarised, 4 steps) on 16 vCPUs (Intel Xeon).", "r²SCAN single point with band energies (4 atoms, 3,888 k-points, bands at 301 k-points, spin-polarised): 22 s on 16 vCPUs (Intel Xeon).", "r²SCAN single point with density of states (4 atoms, 15×15×15 k-mesh, spin-polarised): 21 s on 16 vCPUs (Intel Xeon).", "r²SCAN+SOC single point with density of states, 2 runs (4 atoms, 15×15×15 k-mesh): 43 to 47 s each on 16 vCPUs (Intel Xeon).", "r²SCAN+SOC single point with density of states (4 atoms, 15×15×15 k-mesh): 8.5 min on 16 vCPUs (Intel Xeon).", "Together these used 3.2 vCPU-hours."]}}